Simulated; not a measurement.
{"property": "XPS core-level shifts at a defect", "host": "anatase TiO₂", "formula": "TiO2", "space_group": "I4_1/amd", "defect": "Y on a site of Ti next to an interstitial H", "symbol": "Y_Ti–H_i(0)", "charge": 0, "series": ["Core-level shifts of Y in anatase TiO₂", "Core-level shifts of the host's atoms around a guest on a site of Ti next to an interstitial H in anatase TiO₂"], "method": "Every value is calculated by DFT, and not measured, in the plane-wave PAW program VASP 6.6.1. The cell has 162 sites, on a lattice from r²SCAN in our DFT code, with one mean-value k-point, a cutoff of 410 eV and the PAW files H, O, Ti_sv and Y_sv. The start is the lowest state of this charge in an earlier search of many sites, shapes and spins, in r²SCAN and HSE06. Its relaxation is in the meta-GGA r²SCAN, as a closed shell. That state's bonds, charges and core levels are used to choose at most three atoms, within 5.5 Å of the defect. On that structure, r²SCAN, the screened hybrid HSE06 and the GGA PBEsol give each one's binding energy as the difference of two total energies (ΔSCF), without and with a whole core hole. Its electron leaves the cell, the valence electrons relax, and the atoms and the other core electrons are held. The hole has no spin, and there is no spin–orbit coupling. Such an energy holds a constant of the PAW file, so only its shift is given, from a reference in the same supercell. Our own code aligns each cell with the perfect one by its far atoms' core levels, and takes out the potential of a charged defect's images, as Kumagai and Oba's point charges (Phys. Rev. B 89, 195205) in the crystal's calculated static permittivity. Bader charges are from critic2, with the smooth valence density summed in the whole density's basins, so they can differ from all-electron ones. The warm-ups start from neutral atoms' density, which in a charged cell draws a harmless warning from VASP's mixer (BRMIX).", "definitions": "A positive shift is to a higher binding energy. It's that between two peaks of one sample, with one Fermi level, in the limit of few defects. A defect that moves the Fermi level also moves all the peaks together, which isn't counted. A charged defect's own potential is counted, with no screening by free carriers or by a nearby defect of the other sign. The initial-state part is from the Kohn–Sham core level in the ground state, and the screening part is the rest, which is negative where the electrons screen the hole better than at the reference. The final state is the one that an SCF with a closed shell reached, and there are no satellites, widths or intensities. Few atoms lie beside a dilute defect, so a shift doesn't show that its peak could be seen. A small v is a vacancy.", "lab_check": "This method missed its lab check, whose mark was a mean miss of 25%. On 36 shifts of a host's atom with one or two known bonds changed, r²SCAN's mean miss was 0.63 eV, or 56% of the measured shifts' mean size (59% in HSE06 and 52% in PBEsol). Of the 34 that were measured at 0.3 eV or more, it gave 33 the right sign and 1 almost no shift, but it gave the smaller shift of Si–H in silicon the wrong sign. All are lines of O, C, Si, Ge or As, so no metal's line was checked, and none was measured at a lone defect in a bulk crystal. They are of the same bond at a surface, at an interface or in a film, where its strain, screening and charge differ. Our shift was too large in 13 of the 14 where our defect was charged (mostly O–H), and too small in 15 of the 22 where it was neutral. On 6 shifts between two forms of a guest, mostly in heavily doped or implanted samples, r²SCAN's mean miss was 2.55 eV (89%), with every sign right. Most of that miss is from two shifts in SiO₂ between forms of opposite charge, which it made about 2.5 times too large.", "known_error": "In our tests in r²SCAN, a cell about twice as large moved 35 shifts at 16 charged defects by a mean 0.02 eV (1.5% of their mean size) and at most 0.08, and 12 shifts at 6 neutral ones by a mean 0.04 eV (6%) and at most 0.15, at a deep defect in silicon. A cutoff of 600 eV with harder PAW files for the light elements moved 20 shifts by a mean 0.01 eV (0.7%). Like atoms' core levels in the perfect cells differ by up to 0.04 eV, and mostly by under 0.01, so a shift of under 0.1 eV means little. Searching 61 defects again, with three times the random moves, found a lower state at 7 of their 183 stable charges (4%).", "notes": ["H has no core level."], "lines": [{"line": "Y 3d", "atom": "Y2", "which": "the defect's own Y", "neighbours_in_r²SCAN": "6 O at 2.11 to 2.29 Å", "Bader_charge_in_r²SCAN_e": 2.23, "against": "the line of Y_Ti(-1) in the same crystal", "shift_eV": {"r²SCAN": 0.37, "HSE06": 0.39, "PBEsol": 0.34}, "agreement_between_methods": "The three methods agree on the sign. They span 0.05 eV, or 14% of their mean size.", "parts_in_r²SCAN_eV": {"initial_state": 0.33, "screening": 0.04}, "alignment_and_images_included_in_r²SCAN_eV": 0.08, "reference_sites_in_r²SCAN": [{"neighbours": "6 O at 2.12 to 2.24 Å", "Bader_charge_e": 2.21}]}, {"line": "O 1s", "atom": "O3", "which": "an O that is bonded to H, and is on or near a site of its own, 1.0 Å from the nearest part of the defect", "neighbours_in_r²SCAN": "1 H at 0.97 Å, 2 Ti at 2.15 to 2.16 Å and 1 Y at 2.29 Å", "Bader_charge_in_r²SCAN_e": -1.35, "against": "the line of O in the perfect crystal", "shift_eV": {"r²SCAN": 1.47, "HSE06": 1.48, "PBEsol": 1.34}, "agreement_between_methods": "The three methods agree on the sign. They span 0.14 eV, or 10% of their mean size.", "parts_in_r²SCAN_eV": {"initial_state": 0.39, "screening": 1.08}, "alignment_and_images_included_in_r²SCAN_eV": 0.02, "reference_sites_in_r²SCAN": [{"neighbours": "3 Ti at 1.93 to 1.99 Å", "Bader_charge_e": -1.16}]}, {"line": "O 1s", "atom": "O10", "which": "of the O at and around the defect, the one with the largest negative initial-state shift, which is on or near a site of its own, 2.2 Å from the nearest part of the defect", "neighbours_in_r²SCAN": "2 Ti at 1.91 to 1.92 Å and 1 Y at 2.24 Å", "Bader_charge_in_r²SCAN_e": -1.19, "against": "the line of O in the perfect crystal", "shift_eV": {"r²SCAN": -0.28, "HSE06": -0.32, "PBEsol": -0.24}, "agreement_between_methods": "The three methods agree on the sign. They span 0.08 eV, or 29% of their mean size.", "parts_in_r²SCAN_eV": {"initial_state": -0.32, "screening": 0.04}, "alignment_and_images_included_in_r²SCAN_eV": 0.02, "reference_sites_in_r²SCAN": [{"neighbours": "3 Ti at 1.93 to 1.99 Å", "Bader_charge_e": -1.16}]}], "structure_in_r²SCAN": {"shape": "One H lies between the sites, with 1 O at 0.97 Å. One Y lies on a 6-fold site of Ti, with 6 O at 2.11 to 2.29 Å. Those two atoms are 2.77 Å apart.", "largest_force_eV_per_Å": 0.03, "triplet_above_the_closed_shell_at_this_structure_and_k_point_eV": 2.88, "nearest_and_most_shifted_atoms": {"columns": "atom, x, y and z (Å from the defect's middle), Bader charge (e), and initial-state shift (eV; O 1s, Ti 2p and Y 3d) from its own site in the perfect crystal, or for one of the defect's own atoms from its reference", "rows": ["H1 0.000 0.591 1.253 +0.66 –", "Y2 0.000 -0.591 -1.253 +2.23 +0.33", "O3 0.005 -0.356 1.024 -1.35 +0.39", "O4 -1.931 1.311 1.521 -1.19 +0.01", "O5 1.941 1.317 1.535 -1.19 +0.02", "O6 0.004 -2.619 -1.840 -1.19 -0.28", "O7 0.006 1.453 -1.827 -1.19 -0.25", "O8 2.070 -0.610 -0.716 -1.20 -0.20", "O9 -2.071 -0.604 -0.720 -1.20 -0.19", "O10 0.001 -0.580 -3.495 -1.19 -0.32", "Ti11 2.132 -0.590 1.198 +2.30 -0.23", "Ti12 -2.137 -0.592 1.192 +2.30 -0.25", "O13 0.004 3.122 0.677 -1.19 +0.02", "O14 0.014 1.284 3.878 -1.17 +0.05", "O15 -1.970 -0.574 3.157 -1.16 -0.03", "O16 1.999 -0.576 3.164 -1.17 -0.02", "O17 0.003 -4.424 -3.376 -1.15 -0.20"]}, "references": {"Y_Ti(-1)": "One Y lies on a 6-fold site of Ti, with 6 O at 2.12 to 2.24 Å."}, "primitive_cell_Å": ["-3.7775 0.0000 0.0000", "0.0000 -3.7775 0.0000", "1.8888 1.8888 4.7904"], "supercell_matrix": [[2, -1, 2], [1, -2, -2], [4, 1, 1]], "nearest_image_Å": 12.8}, "run_times": ["r²SCAN relaxation in VASP, with core levels and a triplet's single point, 2 runs (162 to 163 atoms): 797 to 1,447 s each on 16 vCPUs (AMD EPYC, Intel Xeon).", "r²SCAN relaxation of the perfect cell in VASP, with core levels and Bader charges (162 atoms): 393 s on 16 vCPUs (AMD EPYC).", "r²SCAN single point in VASP, and its Bader charges in critic2, 3 runs (162 to 163 atoms): 304 to 432 s each on 16 vCPUs (AMD EPYC, Intel Xeon).", "r²SCAN single points without a core hole and with each, in VASP, from a semilocal warm-up, 3 runs (162 to 163 atoms): 614 to 1,136 s each on 16 vCPUs (AMD EPYC).", "HSE06 single point without a core hole, in VASP, from a semilocal warm-up, 3 runs (162 to 163 atoms): 1,443 to 3,287 s each on 16 vCPUs (AMD EPYC, Intel Xeon).", "HSE06 single point with a core hole, in VASP, from a semilocal warm-up, 5 runs (162 to 163 atoms): 1,610 to 3,126 s each on 16 vCPUs (AMD EPYC, Intel Xeon).", "PBEsol single points without a core hole and with each, in VASP, from a semilocal warm-up, 3 runs (162 to 163 atoms): 368 to 1,138 s each on 16 vCPUs (AMD EPYC, Intel Xeon).", "PBEsol single point without a core hole, in VASP, from a semilocal warm-up (162 atoms): 159 s on 16 vCPUs (AMD EPYC)."]}